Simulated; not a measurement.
{"reaction": "Zn(iPr)2 + HF → Zn(iPr)F + C3H8", "what": "Exchange of iPr in diisopropylzinc with HF, in the gas", "ligands": {"iPr": "isopropyl"}, "about": "Each species is calculated as one uncharged molecule in vacuum, in its lowest form found, whatever its form in a real solid, liquid or vapour. Molecules are chosen to fill series, and some have never been made.", "series": ["Exchange of X in ZnX2 with HF, in the gas", "Exchange of iPr in Zn(iPr)2 with a co-reactant, in the gas"], "method": {"program": "The DFT code, in Gaussian basis sets, with all electrons and scalar relativity (X2C).", "structures": "Shapes, conformers and spins were searched with the learned potential OrbMol-v2. The lowest few of each spin were then relaxed in PBE0-D3(BJ), which also gave the harmonic vibrations. That used x2c-TZVPPall on C and H, and the energies' basis on other atoms.", "energies": "Single points on those structures, each with a search for lower electronic states, in x2c-TZVPPall (quadruple zeta from K on) with added diffuse functions, and with no counterpoise correction. Open shells are unrestricted, and so is a singlet where that lowers it. Each species has the spin that is lowest in ωB97M-V, which is the main method. ωB97M(2) is a double hybrid.", "CCSD(T)": "On restricted Hartree–Fock orbitals, in x2c-TZVPPall, plus MP2's change on going to x2c-QZVPPall with added diffuse functions. Hf to Hg instead have cc-pwCVTZ-PP and cc-pwCVQZ-PP, with core potentials. The valence is correlated, with any shells just under it, and the rest is frozen. It isn't extrapolated to a complete basis.", "thermal_terms": "An ideal gas at 1 bar, of rigid rotors with PBE0-D3(BJ)'s unscaled harmonic vibrations. The entropy of modes under about 100 cm⁻¹ is damped by Grimme's formula. Only one conformer counts, so entropies and free energies of floppy molecules are rough. All the methods share these terms, and the spin–orbit shift.", "charges_and_bond_orders": "Intrinsic charges and spin populations come from the DFT code's own form of intrinsic atomic orbitals, and bond orders are Wiberg–Mayer indices in similar orbitals.", "spin_orbit_coupling": "Only degenerate radicals' first-order lowering is counted, from their PBE0 orbitals, or for a free atom from the DFT code's built-in PBE atom."}, "check_against_measurements": "This reaction counts as unchecked, as the check had too few cases like it. On 30 measured exchange enthalpies (nearly all the mean, per ligand, of replacing all of a centre's halides, methyls or hydrides with HF or water), ωB97M-V is off by a mean of 5 kJ/mol (11%), and passes the marks that were set beforehand.", "check_of_the_search": "Of 139 random reactions that were searched again, with 2.5 times the effort and other random starts, 0 of 263 species and 2 of 32 saddles came out over 4 kJ/mol lower. The largest fall in a barrier was 41 kJ/mol (13%). The reaction enthalpies moved by a mean of 0.1 kJ/mol (0.04%). That leaves out 1 whose repeat hadn't ended.", "products_less_reactants": {"enthalpy_at_298_K_kJ_per_mol": {"ωB97M-V": -125.5, "PBE0-D3(BJ)": -120.7, "r²SCAN-D4": -130.3, "ωB97M(2)": -123.7, "CCSD(T)": -112.9}, "agreement": "The 5 values agree on its sign. They span 17 kJ/mol, or 14% of ωB97M-V's.", "its_parts_kJ_per_mol": {"ωB97M-V electronic energy": -131.2, "spin–orbit shift": 0.0, "PBE0-D3(BJ) zero-point energy": 10.4, "heating to 298 K": -4.8}, "PBE0-D3(BJ)_entropy_at_298_K_J_per_mol_K": 14, "ωB97M-V_Gibbs_energy_at_1_bar_kJ_per_mol": {"298 K": -130, "500 K": -134, "700 K": -137}, "D3(BJ)_dispersion's_part_of_PBE0's_value_kJ_per_mol": 6.3}, "barrier": {"path": "One step, in the reactant's spin, in which one molecule of the co-reactant binds to the centre, and passes a hydrogen to the leaving ligand's donor atom. No other mechanism was searched, and one may be faster. Any complex of the two reactants isn't calculated here. Where a Lewis acid meets a base such as NH3 or H2O, the barrier from their complex can be higher by 100 kJ/mol or more.", "search": "It's the lowest found in 24 tries with the learned potential OrbMol-v2, refined in PBE0-D3(BJ). Only the potential's own saddle, which lies close by, was followed downhill to both sides.", "check_against_measurements": "This kind of step is unchecked, as the check had no such case. A check on 9 measured activation energies (of β-hydride elimination from alkyls of B, Al and Ga, and of the decay of SiH4, Si2H6 and GeH4) missed its marks, as only 5 gave a saddle in PBE0. With ωB97M-V added for such saddles, 9 of the same cases give one, and ωB97M-V is off by a mean of 10 kJ/mol (6.3%), and most on Si2H6, whose saddle lies under its products. Its changes between like molecules are 83% off, and too few are clear for a verdict.", "from_the_separate_reactants_to_the_saddle_without_tunnelling": {"enthalpy_at_298_K_kJ_per_mol": {"ωB97M-V": 31.1, "PBE0-D3(BJ)": 25.2, "r²SCAN-D4": 14.7, "ωB97M(2)": 36.0, "CCSD(T)": 35.4}, "agreement": "The 5 values agree on its sign. They span 21 kJ/mol, or 68% of ωB97M-V's.", "its_parts_kJ_per_mol": {"ωB97M-V electronic energy": 37.5, "spin–orbit shift": 0.0, "PBE0-D3(BJ) zero-point energy": -2.1, "heating to 298 K": -4.3}, "PBE0-D3(BJ)_entropy_at_298_K_J_per_mol_K": -135, "ωB97M-V_Gibbs_energy_at_1_bar_kJ_per_mol": {"298 K": 71, "500 K": 100, "700 K": 129}, "D3(BJ)_dispersion's_part_of_PBE0's_value_kJ_per_mol": -7.5}, "saddle_in_PBE0-D3(BJ)": {"imaginary_wavenumber_cm⁻¹": 1002, "breaking": [{"bond": "F–H", "length_Å": 1.162, "order": 0.36}, {"bond": "Zn–C", "length_Å": 2.139, "order": 0.2}], "forming": [{"bond": "C–H", "length_Å": 1.437, "order": 0.45}, {"bond": "Zn–F", "length_Å": 2.105, "order": 0.1}], "moving_hydrogen's_intrinsic_charge_e": 0.3, "centre's_intrinsic_charge_e": 1.26, "atoms_Å": "Zn 0.000 0.000 0.000; C -0.834 0.930 -2.542; C -1.607 0.652 -1.252; C -2.413 -0.646 -1.327; H -1.510 0.978 -3.403; H -0.104 0.144 -2.766; H -0.292 1.876 -2.497; H -2.339 1.466 -1.148; H -1.774 -1.522 -1.479; H -3.114 -0.626 -2.168; H -2.993 -0.818 -0.419; C 2.133 -1.737 -0.899; C 1.471 -1.218 0.372; C 1.029 -2.370 1.270; H 2.977 -2.395 -0.658; H 2.517 -0.932 -1.529; H 1.438 -2.324 -1.507; H 2.203 -0.617 0.923; H 0.278 -2.998 0.782; H 0.605 -2.025 2.215; H 1.878 -3.021 1.510; F -0.856 1.625 1.028; H -1.266 1.265 0.002"}}, "rates": {"method": "Transition-state theory for this one path, with no tunnelling or recrossing, for a free precursor molecule in 100 Pa of the co-reactant. It's capped where the step or its reverse would outrun the collisions of hard spheres 5 Å across. Where the two bind by over about 90 kJ/mol, most of the precursor can be held as their complex, and reacts more slowly than this. It's the forward rate alone, in the high-pressure limit, so a small molecule at a reactor's pressure can be far slower, and a surface far faster. The rates aren't checked against measurements, and an error of 10 kJ/mol changes one 8-fold at 300 °C. The methods share their entropies, whose error can be tenfold too, and isn't in the spread.", "200 °C": {"log10_of_the_rate_per_s": {"ωB97M-V": -0.6, "PBE0-D3(BJ)": 0.0, "r²SCAN-D4": 1.2, "ωB97M(2)": -1.2, "CCSD(T)": -1.1}, "spread_across_methods_in_powers_of_ten": 2.4, "in_ωB97M-V": {"set_by": "the saddle", "ΔH_kJ_per_mol": 30, "log10_of_the_prefactor_of_exp(−ΔH/RT)_per_s": 2.7}}, "300 °C": {"log10_of_the_rate_per_s": {"ωB97M-V": 0.0, "PBE0-D3(BJ)": 0.5, "r²SCAN-D4": 1.5, "ωB97M(2)": -0.5, "CCSD(T)": -0.4}, "spread_across_methods_in_powers_of_ten": 1.9, "in_ωB97M-V": {"set_by": "the saddle", "ΔH_kJ_per_mol": 30, "log10_of_the_prefactor_of_exp(−ΔH/RT)_per_s": 2.7}}, "400 °C": {"log10_of_the_rate_per_s": {"ωB97M-V": 0.4, "PBE0-D3(BJ)": 0.9, "r²SCAN-D4": 1.7, "ωB97M(2)": 0.0, "CCSD(T)": 0.1}, "spread_across_methods_in_powers_of_ten": 1.7, "in_ωB97M-V": {"set_by": "the saddle", "ΔH_kJ_per_mol": 30, "log10_of_the_prefactor_of_exp(−ΔH/RT)_per_s": 2.8}}}, "species": [{"species": "Zn(iPr)2", "name": "diisopropylzinc", "formula": "C6H14Zn", "spin": "singlet", "starts_relaxed": {"by the learned potential": 32, "by DFT, until clearly higher": 3}, "in_PBE0-D3(BJ)": {"bonds_to_the_centre": [{"ligand": "iPr", "count": 2, "distances_Å": {"Zn–C": 1.955}, "bond_order": 0.52, "relaxed_force_constant_N_per_m": 205, "ligand's_intrinsic_charge_e": -0.56}], "angles_degrees": {"C–Zn–C": [180]}, "centre's_charge_e": {"intrinsic": 1.12, "Bader": 0.79}, "dipole_moment_D": 0.3, "highest_filled_level_eV": -6.17, "orbital_gap_eV": 5.81, "zero_point_energy_kJ_per_mol": 485.9, "entropy_at_298_K_J_per_mol_K": 429, "strongest_harmonic_infrared_bands_[cm⁻¹,km/mol]": [[553, 29], [3002, 271], [3011, 36], [3067, 134], [3098, 134]], "atoms_Å": "Zn 0.000 0.000 0.000; C -1.048 1.700 -2.101; C -1.489 0.937 -0.854; C -2.650 0.000 -1.178; H -1.888 2.248 -2.547; H -0.666 1.027 -2.874; H -0.263 2.430 -1.889; H -1.843 1.670 -0.119; H -2.361 -0.771 -1.899; H -3.489 0.550 -1.626; H -3.035 -0.511 -0.293; C 2.189 -1.896 -0.121; C 1.487 -0.946 0.846; C 1.055 -1.684 2.111; H 3.040 -2.395 0.362; H 2.574 -1.384 -1.006; H 1.518 -2.687 -0.469; H 2.207 -0.171 1.138; H 0.319 -2.463 1.893; H 0.611 -1.017 2.854; H 1.908 -2.182 2.589"}}, {"species": "HF", "name": "hydrogen fluoride", "formula": "HF", "smiles": "F", "spin": "singlet"}, {"species": "Zn(iPr)F", "name": "fluoro(isopropyl)zinc", "formula": "C3H7FZn", "spin": "singlet", "starts_relaxed": {"by the learned potential": 24, "by DFT, until clearly higher": 1}, "in_PBE0-D3(BJ)": {"bonds_to_the_centre": [{"ligand": "iPr", "count": 1, "distances_Å": {"Zn–C": 1.927}, "bond_order": 0.68, "relaxed_force_constant_N_per_m": 221, "ligand's_intrinsic_charge_e": -0.45}, {"ligand": "F", "count": 1, "distances_Å": {"Zn–F": 1.746}, "bond_order": 0.3, "relaxed_force_constant_N_per_m": 377, "ligand's_intrinsic_charge_e": -0.82}], "angles_degrees": {"C–Zn–F": [180]}, "centre's_charge_e": {"intrinsic": 1.27, "Bader": 1.01}, "dipole_moment_D": 3.06, "highest_filled_level_eV": -7.73, "orbital_gap_eV": 7.03, "zero_point_energy_kJ_per_mol": 249.5, "entropy_at_298_K_J_per_mol_K": 349, "strongest_harmonic_infrared_bands_[cm⁻¹,km/mol]": [[682, 104], [1494, 17], [3018, 82], [3086, 49], [3113, 50]], "atoms_Å": "Zn 0.000 0.000 0.000; C 1.716 2.286 0.249; C 1.507 1.038 -0.604; C 1.401 1.391 -2.084; H 1.858 2.053 1.306; H 0.871 2.975 0.173; H 2.604 2.832 -0.089; H 2.372 0.380 -0.468; H 0.539 2.031 -2.288; H 2.292 1.943 -2.408; H 1.315 0.509 -2.722; F -1.363 -0.942 0.550"}}, {"species": "C3H8", "name": "propane", "formula": "C3H8", "smiles": "CCC", "spin": "singlet"}], "run_times": ["search over shapes, conformers and spins, with the learned potential OrbMol-v2, 4 runs (2 to 21 atoms): 10 to 79 s each on 4 vCPUs (AMD EPYC, Intel Xeon).", "PBE0-D3(BJ) relaxations and vibrations, in the DFT code (21 atoms): 136 s on 8 vCPUs (AMD EPYC).", "single points in four functionals, with PBE0's charges and bond orders, in the DFT code, 2 runs (21 to 23 atoms): 87 to 166 s each on 8 vCPUs (AMD EPYC).", "PBE0-D3(BJ) relaxations and vibrations, in the DFT code, 3 runs (2 to 12 atoms): 4 to 92 s each on 4 vCPUs (AMD EPYC).", "single points in four functionals, with PBE0's charges and bond orders, in the DFT code, 3 runs (2 to 12 atoms): 9 to 89 s each on 4 vCPUs (AMD EPYC).", "CCSD(T) in a triple-zeta basis, and MP2 in a quadruple-zeta one, in the DFT code, 2 runs (12 to 21 atoms): 73 to 655 s each on 16 vCPUs (AMD EPYC).", "CCSD(T) in a triple-zeta basis, and MP2 in a quadruple-zeta one, in the DFT code (2 atoms): 3 s on 4 vCPUs (AMD EPYC).", "CCSD(T) in a triple-zeta basis, and MP2 in a quadruple-zeta one, in the DFT code (11 atoms): 12 s on 8 vCPUs (AMD EPYC).", "search for the saddle point, with the learned potential OrbMol-v2 (23 atoms): 386 s on 4 vCPUs (AMD EPYC).", "PBE0-D3(BJ) saddle search and vibrations, in the DFT code (23 atoms): 137 s on 8 vCPUs (AMD EPYC).", "CCSD(T) in a triple-zeta basis, and MP2 in a quadruple-zeta one, in the DFT code (23 atoms): 731 s on 32 vCPUs (AMD EPYC)."]}